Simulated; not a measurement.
{"formula": "LiB3O5", "space_group": "Pna2_1", "property": "lattice thermal conductivity", "of": {"temperature_K": 600}, "method": {"name": "the phonons' Boltzmann equation with three-phonon, four-phonon and isotope scattering, and wave-like tunnelling between branches, on forces from r²SCAN", "program": "The DFT code, phono3py 4.13 and FourPhonon 1.3, with our own scripts for the force constants", "known_error": "In our test of r²SCAN near 300 K on 44 crystals that are bonded in three dimensions, it lay typically 13% above single crystals' measured values and 50% above polycrystals', and one in ten was off by a factor of 2."}, "notes": ["The conductivity is a mean over directions, for the perfect lattice as it is at 0 K, whether or not that survives to this temperature.", "The force constants were fitted to the forces in 70 randomly displaced supercells, with Born charges found by perturbation theory with r²SCAN.", "The strongest bonds set the cubic forces' share, which says little of a loosely held atom.", "The carriers' medians are weighted by the heat that each mode carries, and that of the free path needn't be the product of the other two. These medians follow whichever modes still carry the heat, so more scattering can raise them.", "Branches are counted from the lowest at each wavevector.", "The phonons' mesh has 175 wavevectors, and a listed mode's share of the heat is that of all its equivalent wavevectors together. The modes nearest Γ also stand for the longer waves that the mesh misses, so their shares, and those of the lowest frequencies, depend on the mesh. The four-phonon rates are sampled at random, so the lifetime and share of a mode that is scattered mostly that way can be far off.", "Tunnelling between branches is in the conductivity, and is left out of the shares of the heat and of the medians.", "An element's sites are numbered in the order in which the structure lists them.", "Wavevectors q are in the reciprocal axes of the conventional cell.", "The remaining notes are on the crystal's structure and ground state.", "The gap in r²SCAN is typically 20 to 30% too narrow, by our tests."], "values": {"conductivity_W_per_m_K": 3.3, "conductivity_by_axis_W_per_m_K": {"a": 2.9, "b": 2.9, "c": 4.2}, "isotopically_pure_conductivity_W_per_m_K": 3.4, "conductivity_in_100_nm_grains_W_per_m_K": 3.0, "conductivity_by_axis_within_one_100_nm_grain_W_per_m_K": {"a": 2.5, "b": 2.6, "c": 3.7}, "frequency_below_which_heat_is_carried_in_100_nm_grains_cm-1": {"50%": 94, "90%": 611}, "percent_of_heat_by_the_lowest_three_branches_in_100_nm_grains": 58, "lattice_thermal_diffusivity_mm2_per_s": 0.91, "isochoric_heat_capacity_MJ_per_m3_K": 3.67, "heat_carriers": {"median_free_path_nm": 9.9, "median_speed_km_per_s": 3.6, "median_lifetime_ps": 2.4, "percent_of_heat_capacity_that_carries_half_the_heat": 0.63}, "frequency_below_which_heat_is_carried_cm-1": {"50%": 78, "90%": 589}, "percent_of_heat_by_frequency_cm-1": {"0 to 100": 60, "100 to 200": 20, "200 to 300": 4, "300 to 400": 2, "400 to 500": 1, "500 to 600": 4, "600 to 700": 4, "700 to 800": 1, "over 800": 5}, "percent_of_heat_by_branch": {"1": 28, "2": 22, "3": 15, "4": 3, "5": 3, "6": 2, "7 to 108": 28}, "modes_that_carry_the_most_heat": [{"branch": 1, "at": "q = (1/5, 0, 0)", "equivalent_wavevectors": 2, "frequency_cm-1": 32, "speed_km_per_s": 4.0, "lifetime_ps": 24, "percent_of_heat": 4.0}, {"branch": 1, "at": "q = (0, 0, 1/7)", "equivalent_wavevectors": 2, "frequency_cm-1": 49, "speed_km_per_s": 5.1, "lifetime_ps": 11, "percent_of_heat": 3.9}, {"branch": 2, "at": "q = (1/5, 0, 1/7)", "equivalent_wavevectors": 4, "frequency_cm-1": 58, "speed_km_per_s": 4.5, "lifetime_ps": 9.0, "percent_of_heat": 3.8}, {"branch": 3, "at": "q = (0, 0, 1/7)", "equivalent_wavevectors": 2, "frequency_cm-1": 65, "speed_km_per_s": 6.8, "lifetime_ps": 5.6, "percent_of_heat": 3.4}, {"branch": 2, "at": "q = (0, 1/5, 0)", "equivalent_wavevectors": 2, "frequency_cm-1": 48, "speed_km_per_s": 4.6, "lifetime_ps": 12, "percent_of_heat": 3.2}, {"branch": 1, "at": "q = (0, 1/5, 0)", "equivalent_wavevectors": 2, "frequency_cm-1": 37, "speed_km_per_s": 4.0, "lifetime_ps": 15, "percent_of_heat": 3.0}, {"branch": 2, "at": "q = (1/5, 1/5, 0)", "equivalent_wavevectors": 4, "frequency_cm-1": 67, "speed_km_per_s": 5.2, "lifetime_ps": 4.6, "percent_of_heat": 2.5}, {"branch": 3, "at": "q = (0, 1/5, 1/7)", "equivalent_wavevectors": 4, "frequency_cm-1": 103, "speed_km_per_s": 6.3, "lifetime_ps": 2.9, "percent_of_heat": 2.4}], "heat_capacity_weighted_anharmonic_linewidth_percent_of_frequency": 3.5, "cubic_forces_at_classical_thermal_displacements_percent_of_harmonic": 17, "four_phonon_percent_of_heat_carrying_phonons_scattering": 18, "tunnelling_percent_of_conductivity": 32}, "structure": {"cell": {"a": 8.383, "b": 7.346, "c": 5.188}, "sites": [["Li", "4a", 0.0826, 0.0685, 0], ["B", "4a", 0.0093, 0.6647, 0.1368], ["B", "4a", 0.1575, 0.7486, 0.7591], ["B", "4a", 0.195, 0.4422, 0.9407], ["O", "4a", 0.0589, 0.7986, 0.963], ["O", "4a", 0.0854, 0.5033, 0.1412], ["O", "4a", 0.1164, 0.2941, 0.7934], ["O", "4a", 0.1601, 0.8733, 0.5637], ["O", "4a", 0.2405, 0.5901, 0.7596]], "relaxed_in": "r²SCAN", "starting_structure": "a measured one from the Crystallography Open Database"}, "ground_state": {"method": "r²SCAN", "program": "dft", "energy_above_hull_meV_per_atom": 0, "magnetic_order": "none"}, "notes_on_the_results": {"notes": ["The conductivity would be 17% higher without four-phonon scattering, and unchanged in the relaxation-time approximation.", "Our own correction for the longest sound waves, which phono3py's mesh samples poorly, gives 12% of the conductivity.", "The grains' walls are taken to scatter every phonon. The conductivity in grains includes 1.1 W/(m K) of tunnelling, which was calculated again with the walls' scattering added to the modes' widths. The values by axis within one grain include tunnelling.", "Tunnelling isn't calculated again for the mean values without four-phonon scattering and with one isotope of each element, but is held at 1.1 W/(m K).", "By the fitted force constants, the lowest optical mode at Γ is 115 cm⁻¹, with 75% of its kinetic energy on O (25% on O2 and 21% on O3) and 23% on B (11% on B1); and the lowest mode of the waves that double the cell, at q = (0, 0, 1/2), is 71 cm⁻¹, with 72% of its kinetic energy on O (23% on O4 and 14% on O5) and 24% on B. A mode can be low because its atoms are heavy, so these shares needn't show which atom is held most loosely.", "A separate calculation of its harmonic spectrum, by frozen waves, found no imaginary mode at its own wavevectors."]}, "run_times": {"this_property": ["Drawing of randomly displaced supercells: 6 s on 4 vCPUs (AMD EPYC).", "r²SCAN single point, 74 runs: from 7 s (108 atoms, 4 k-points) to 22 s (180 atoms, 6 k-points) on 16 vCPUs (AMD EPYC), summing to 15 min.", "r²SCAN DFPT permittivity and Born charges with their ground state (36 atoms, 45 k-points, further k-points of its own for the field's response): 17 s on 16 vCPUs (AMD EPYC).", "phono3py and FourPhonon, phonon Boltzmann transport with three-phonon scattering and randomly sampled four-phonon processes, after a fit of force constants to given forces (36 atoms, 175 three-phonon q-points): 10 min on 16 vCPUs (AMD EPYC).", "Together these used 6.7 vCPU-hours."]}}